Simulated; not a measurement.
{"formula": "RaLaCuO2(BO3)", "space_group": "P4bm", "property": "relaxed structure and formation energy", "method": {"name": "r²SCAN", "program": "dft", "known_error": "On oxides and halides in our tests, it missed measured formation enthalpies by 0.07 eV per atom and volumes by 1% on average."}, "notes": ["A learned potential took the relaxation's first steps, and DFT finished it. No distortion of lower symmetry was looked for, except any that an order of spins or orbitals brings, so the crystal may be unstable against one.", "The values with spin–orbit coupling rest on a further run, with no atom moved and the spins started along c. All the others leave it out.", "The hull is built from a list of measured and predicted phases of these elements, in the same method. Most of those were relaxed by a learned potential and then loosely by DFT, which in a few left the potential's cell as it was.", "In our tests the cohesive energies of 22 transition metals missed by 0.4 eV per atom on average, and a compound carries its elements' errors in proportion.", "A label such as O1 counts that element's sites, in the structure's order.", "Our list of phases has no other structure of this formula, so none was compared.", "Nearly all the compounds of Ra from which the hull is built are copies of like elements' compounds, so a missing competing phase is likelier than usual.", "Radium has no stable isotope, so this crystal is radioactive.", "r²SCAN can choose the wrong magnetic order, or give one to a crystal that really has none."], "caution": "Some of these results are doubtful; see the notes after them.", "structure": {"cell": {"a": 5.606, "c": 7.671}, "sites": [["Ra", "2a", 0, 0, 0], ["La", "2a", 0, 0, 0.4983], ["Cu", "2b", 0.5, 0, 0.276], ["B", "2b", 0.5, 0, 0.7629], ["O", "2b", 0.5, 0, 0.9435], ["O", "4c", 0.1527, 0.6527, 0.6761], ["O", "4c", 0.2525, 0.7525, 0.2919]], "relaxed_in": "r²SCAN", "before_relaxation": {"source": "a guess, made by putting other elements into another crystal's structure, with its cell estimated from like compounds, by learned potentials and a fit to DFT's volumes", "space_group": "P4bm", "cell": {"a": 5.626, "c": 7.688}, "sites": [["Ra", "2a", 0, 0, 0], ["La", "2a", 0, 0, 0.486], ["Cu", "2b", 0.5, 0, 0.2691], ["B", "2b", 0.5, 0, 0.7519], ["O", "2b", 0.5, 0, 0.9327], ["O", "4c", 0.1525, 0.6525, 0.6652], ["O", "4c", 0.2525, 0.7525, 0.2817]]}}, "values": {"formation_energy_eV_per_atom": -2.684, "energy_above_hull_meV_per_atom": 0, "cohesive_energy_eV_per_atom": 5.98, "band_gap_eV": 0.5, "gap_is_direct": false, "least_direct_gap_eV": 1.24, "density_g_per_cm3": 7.15, "volume_Å3_per_atom": 13.39, "magnetic_order": "antiferromagnetic", "kind_of_order_is_decided_in_this_method": true, "net_moment_μB_per_formula_unit": 0.0, "formation_energy_with_spin_orbit_eV_per_atom": -2.684, "band_gap_with_spin_orbit_eV": 0.49, "dimensions_of_bonding": 3, "is_polar": true, "nearest_neighbours_Å": {"B–O": 1.38, "Cu–O": 1.97, "La–O": 2.53, "Ra–O": 2.84}, "neighbours": {"Ra": "12 O (4 at 2.84, 4 at 2.99 and 4 at 3.27 Å) [distorted RaO₁₂ cuboctahedron]", "La": "8 O (4 at 2.53 and 4 at 2.54 Å)", "Cu": "5 O (2 at 1.97, 2 at 2.01 and 1 at 2.55 Å) [CuO₅ square pyramid]", "B": "3 O (2 at 1.38 and 1 at 1.39 Å)", "O1": "1 B at 1.39 Å, 1 Cu at 2.55 Å and 4 Ra at 2.84 Å", "O2": "1 B at 1.38 Å, 2 La at 2.53 Å and 2 Ra at 3.27 Å", "O3": "2 Cu at 1.97 and 2.01 Å (173° apart), 2 La at 2.54 Å and 2 Ra at 2.99 Å"}, "shortest_distances_of_other_pairs_Å": {"La–Cu": 3.28, "Ra–B": 3.34, "Ra–Cu": 3.51, "Ra–La": 3.82, "Ra–Ra": 3.96, "La–La": 3.96, "Cu–Cu": 3.96}, "lowest_mixture_of_other_formulas": [{"formula": "Ra2Cu(BO3)2", "space_group": "Pnma", "share_of_atoms": 0.611, "formation_energy_eV_per_atom": -2.53, "structure_is_by_analogy": true}, {"formula": "La2CuO4", "space_group": "I4/mmm", "share_of_atoms": 0.389, "formation_energy_eV_per_atom": -2.874, "structure_is_from": "the Materials Project"}], "energy_above_that_mixture_meV_per_atom": -20}, "notes_on_the_results": {"notes": ["Through its 12 O, Ra shares faces with 4 Ra, 2 La and 4 Cu, edges with 4 B, and corners with 4 Ra and 8 La. Through its 8 O, La shares faces with 2 Ra, edges with 4 La and 4 Cu, and corners with 8 Ra and 4 B. Through its 5 O, Cu shares faces with 4 Ra, edges with 4 La, and corners with 4 Cu (Cu–O–Cu 173°) and 1 B. Through its 3 O, B shares edges with 4 Ra, and corners with 4 La and 1 Cu.", "The formation energy is relative to bcc Ra, double hcp La, fcc Cu, α-rhombohedral B and O₂ molecules.", "The relaxed crystal is itself among the listed phases, one built by analogy with a form of BaLaCuBO₅.", "The band gap is indirect, from X to M. The least direct gap lies at A.", "Without a U, the gap in r²SCAN of a compound with moments on an open d shell can be several times too narrow."]}, "run_times": {"relaxation_and_ground_state": ["The learned potential PET-MAD, first guess at the structure, which DFT may not use (18 atoms): 19 s on 4 vCPUs (AMD EPYC).", "r²SCAN single point, 10 runs (18 atoms): from 29 s (108 k-points, light settings) to 7.3 min (144 k-points, spin-polarised, light settings) on 4 vCPUs (Intel Xeon), summing to 36 min.", "r²SCAN single point, 13 runs (spin-polarised): from 22 s (18 atoms, 150 k-points) to 9.6 min (18 atoms, 392 k-points) on 16 vCPUs, summing to 31 min.", "r²SCAN relaxation, 6 runs (18 atoms, spin-polarised): from 66 s (72 k-points, 7 steps) to 11 min (150 k-points, 9 steps) on 16 vCPUs, summing to 26 min.", "r²SCAN relaxation, with its SCF unconverged (18 atoms, 150 k-points, spin-polarised): 58 s on 16 vCPUs (AMD EPYC).", "r²SCAN single point with band energies, 3 runs (18 atoms, spin-polarised): from 17 s (64 k-points, bands at 13 k-points) to 1.9 min (150 k-points, bands at 36 k-points) on 16 vCPUs, summing to 2.9 min.", "r²SCAN+SOC single point with band energies (18 atoms, 64 k-points, bands at 13 k-points): 76 s on 16 vCPUs (AMD EPYC).", "Together these used 19 vCPU-hours."]}}